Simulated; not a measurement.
{"formula": "C4H6O4", "space_group": "P2_1/c", "property": "orbital make-up of the electronic states", "method": {"name": "r²SCAN+rVV10, with Löwdin's projections of the states", "program": "our DFT code", "known_error": "In our tests on 61 crystals, our DFT code and VASP agreed within 0.05 eV on a centre and 1 point on a share nine times in ten, but another choice of orbitals often changes a share by 10 to 60% of itself, and typically moves a centre by 0.1 eV, or by 0.3 for an early metal's d and 0.7 for a metal's p."}, "notes": ["Our DFT code projects the states on free atoms' orbitals, made orthogonal by Löwdin's method, and our own script averages over energy, so counts and shares are approximate.", "A shell's centre is the mean energy of the middle 80% of its filled states, over all its element's atoms, and its marks are the means around their 10% and 90% points. Its count includes its share of the bonds, so a formally empty shell has one too.", "What a shell has below the lowest energy that is counted, as in the 2s bands of N, O and F, is left out, so its count can be short.", "Energies are from the valence-band top, and states are counted down to −12 eV. A shell may have gaps between its marks, so its centre is a mean and needn't be a level. Weight in a distant band can pull a mark far out, and the centre too.", "The shares of the highest filled and the lowest empty state are means over any states that are degenerate with them. Those within 0.3 eV can differ, since a flatter band nearby can outweigh that state.", "The rest of the states lies in shells that aren't named, such as most elements' outer s, or in no orbital, as between the atoms.", "The remaining notes are on the crystal's structure and ground state.", "In a crystal of molecules, the gap in r²SCAN+rVV10 was typically 35 to 45% narrower than by G₀W₀ in our tests."], "caution": "The crystal's structure or ground state is in some doubt; see the notes after the results.", "structure": {"cell": {"a": 5.348, "b": 8.669, "c": 4.879, "beta": 95.16}, "sites": [["C", "4e", 0.0847, 0.0674, 0.4751], ["C", "4e", 0.2634, 0.0338, 0.264], ["H", "4e", 0.0248, 0.6691, 0.0959], ["H", "4e", 0.1941, 0.1042, 0.6635], ["H", "4e", 0.4503, 0.618, 0.3973], ["O", "4e", 0.2492, 0.5809, 0.6151], ["O", "4e", 0.4367, 0.1407, 0.2526]], "relaxed_in": "r²SCAN+rVV10", "starting_structure": "a measured one from the Crystallography Open Database"}, "values": {"filled_shells": {"C 2p": {"electrons_per_atom": 2.5, "centre_eV": -4.46, "lower_mark_eV": -8.7, "upper_mark_eV": -1.7}, "H 1s": {"electrons_per_atom": 0.6, "centre_eV": -4.92, "lower_mark_eV": -9.9, "upper_mark_eV": -1.8}, "O 2p": {"electrons_per_atom": 4.7, "centre_eV": -3.21, "lower_mark_eV": -7.8, "upper_mark_eV": -0.2}}, "shares_within_0.3_eV_of_the_valence_band_top_percent": {"O 2p": 84, "C 2p": 12, "H 1s": 1, "the rest": 2}, "shares_within_0.3_eV_of_the_conduction_band_bottom_percent": {"C 2p": 53, "O 2p": 32, "H 1s": 9, "the rest": 6}, "shares_of_the_highest_filled_state_percent": {"O 2p": 77, "C 2p": 18, "H 1s": 2, "the rest": 3}, "shares_of_the_lowest_empty_state_percent": {"C 2p": 52, "O 2p": 32, "H 1s": 10, "the rest": 6}}, "ground_state": {"method": "r²SCAN+rVV10", "program": "our DFT code", "energy_above_hull_meV_per_atom": 96, "magnetic_order": "none"}, "notes_on_the_results": {"notes": ["The remaining notes are on the crystal's structure and ground state.", "Its volume ends 7% smaller than in the measured structure from which it began. The calculation leaves out thermal and zero-point expansion.", "Learned potentials relaxed some other structures of this formula and put them higher, and DFT didn't calculate them, so one may still be lower."]}, "run_times": {"this_property": ["Our DFT code, r²SCAN+rVV10 single point with density of states (28 atoms, 75 k-points, 924-point k-mesh for the density of states): 27 s on 16 vCPUs (AMD EPYC)."]}}